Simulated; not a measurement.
{"formula": "Mg6IrZn", "space_group": "I4/mmm", "property": "Bader charges", "method": {"name": "r²SCAN, with Bader's analysis of the density", "program": "our DFT code", "known_error": "In our tests on over 100 crystals, our DFT code's and VASP's mean charges of an element differed by 0.01 e in the median, and by about 0.3 e at most, in perchlorates, where our DFT code's match a calculation with all the electrons."}, "notes": ["Sites are numbered by element in the order of the structure's list, and are given only where an element's atoms differ by 0.05 e or more.", "A Bader charge is not an oxidation state: in a salt it's usually smaller, and in an alloy it also counts how the atoms share the space.", "Our own script averages the atoms' charges, and gives any maximum of the density on a bond between two like atoms of a non-metal or metalloid to those atoms.", "Electrons between the atoms, as in an electride, count as an atom's unless the density has a maximum there.", "The values leave out spin–orbit coupling."], "structure": {"cell": {"a": 4.526, "c": 14.634}, "sites": [["Mg", "4e", 0, 0, 0.2438], ["Mg", "8g", 0, 0.5, 0.1039], ["Ir", "2a", 0, 0, 0], ["Zn", "2b", 0, 0, 0.5]], "relaxed_in": "r²SCAN", "starting_structure": "a calculated one from the Alexandria database"}, "values": {"mean_charges_e": {"Mg": 0.9, "Ir": -4.1, "Zn": -1.27}, "charges_of_unlike_sites_e": {"Mg1": -0.23, "Mg2": 1.46}, "mean_basin_volumes_Å3": {"Mg": 12.9, "Ir": 46.7, "Zn": 25.9}}, "ground_state": {"method": "r²SCAN", "program": "our DFT code", "energy_above_hull_meV_per_atom": 78, "magnetic_order": "none"}, "run_times": {"this_property": ["Our DFT code, r²SCAN single point with Bader charges (8 atoms, 576 k-points): 30 s on 4 vCPUs (Intel Xeon)."]}}